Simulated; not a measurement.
{"formula": "PbMoO4", "space_group": "I4_1/a", "property": "refractive index and optical absorption", "method": {"name": "r²SCAN by independent particles, moved to HSE06's gap, without excitons, local fields, phonons or spin–orbit coupling", "program": "dft", "known_error": "In our tests on 54 crystals with direct gaps over 1.2 eV, it missed the refractive index measured below the gap by 3% on average, while Abbe numbers were about a quarter too high, and absorption near the edge was often only half the measured."}, "notes": ["If p, d or f levels of Pb form a band edge, spin–orbit coupling mixes them, which can shrink the spread between polarisations.", "The onsets share the error of HSE06's gap. In our tests on 25 oxides of early transition metals to which it gave 2 to 4 eV, HSE06 missed the measured gap, mostly an edge of absorption, by 0.4 eV on average, and was usually too wide.", "Coordinates of k are in the reciprocal axes of the conventional cell.", "The remaining notes are on the crystal's structure and ground state.", "The gap in r²SCAN is typically 20 to 30% too narrow, by our tests.", "With spin–orbit coupling a gap in r²SCAN is usually too narrow, so it needn't be nearer the real one than the gap without."], "caution": "Some of these results are doubtful; see the notes after them.", "structure": {"origin_choice": 2, "cell": {"a": 5.455, "c": 12.065}, "sites": [["Pb", "4a", 0, 0.25, 0.125], ["Mo", "4b", 0, 0.25, 0.625], ["O", "16f", 0.1385, 0.0166, 0.7063]], "relaxed_in": "r²SCAN", "starting_structure": "a measured one from the Crystallography Open Database"}, "values": {"refractive_index_at_long_wavelengths": 2.27, "electronic_permittivity": 5.14, "refractive_index_at_589_nm": 2.36, "refractive_index_at_589_nm_by_polarisation": {"across c": 2.39, "along c": 2.29}, "birefringence_at_long_wavelengths": 0.081, "birefringence_at_589_nm": 0.107, "abbe_number": 18, "onset_of_direct_absorption_at_1_per_μm_eV": 3.89, "onset_above_band_gap_eV": 0.14, "onset_of_direct_absorption_at_10_per_μm_eV": 3.9, "direct_absorption_at_589_nm_per_μm": 0, "efficiency_of_an_ideal_solar_cell_0.5_μm_thick_by_direct_absorption_percent": 0.1}, "measured": ["The measured refractive index is 2.262, for light of 632.8 nm polarised along c (quoted by Mytsyk et al., Optical Materials, 2016).", "The measured refractive index is 2.386, for light of 632.8 nm polarised in the basal plane (quoted by Mytsyk et al., Optical Materials, 2016).", "The exciton's binding lowers it too, and only some calculations include that. It can lie above a calculated one where the gap is indirect or forbidden, or where it is read from a Tauc plot, which depends on the kind of transition that is assumed.", "An index that is measured with visible or near-infrared light lies above its long-wavelength limit, and the more so the nearer the light is to the gap.", "Measured: refractive index 2.39 (at 633 nm).", "Measured: refractive index 2.4 (wulfenite, at 589 nm, in the basal plane).", "Measured: refractive index 2.283 (wulfenite, at 589 nm, along c).", "Measured: refractive index 2.303 (mean index).", "Measured: refractive index 2.386 (single crystal, in the basal plane).", "Measured: refractive index 2.304 (wulfenite, single crystal, at 589 nm, along c).", "Measured: refractive index 2.4 (wulfenite, at 589 nm, single value).", "Measured: refractive index 2.262 (single crystal, along c).", "Measured: size of the birefringence 0.122 (wulfenite, at 589 nm).", "Measured: size of the birefringence 0.121 (wulfenite, at 589 nm, uniaxial negative)."], "ground_state": {"method": "r²SCAN", "program": "dft", "energy_above_hull_meV_per_atom": 0, "magnetic_order": "none"}, "notes_on_the_results": {"notes": ["Every transition is moved up by 0.75 eV, which makes the least direct gap 3.89 eV, as in HSE06. The band gap in HSE06 is 3.74 eV, and without phonons nothing is absorbed between the two.", "The transition across r²SCAN's least direct gap, at a point near k = (0.47, 0.01, 0), is allowed: its Kane energy 2|p|²/m is 2.29 eV, as a mean over polarisations (3.4 across c and 0.00 along c).", "Some polarisation reaches 1 per μm at 3.89 eV, and at 4.39 eV all of them do, a spread of 0.51 eV. By axis, it is first reached at 3.89 eV across c and 4.39 eV along c.", "Up to 11 eV, the mean ε₂, smoothed, has peaks of 3.9 at 4.1 eV, 6.8 at 5.9 eV and 8.3 at 8.1 eV.", "Spin–orbit coupling, which is left out, narrows the least direct gap by 0.16 eV, and may move the onsets by as much.", "The remaining notes are on the crystal's structure and ground state.", "Learned potentials relaxed some other structures of this formula and put them higher, and DFT didn't calculate them, so one may still be lower."]}, "run_times": {"this_property": ["HSE06 single point with band energies (12 atoms, 75 k-points, bands at 6 k-points): 27 s on 16 vCPUs (Intel Xeon).", "r²SCAN single point with independent-particle optics, 2 runs (12 atoms, 5×5×5 k-mesh): 10 s (1 k-point for the optics, 30 empty bands) and 1.7 min (49 empty bands) on 4 vCPUs (AMD EPYC).", "Together these used 15 vCPU-minutes."]}}